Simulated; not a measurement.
{"formula": "K2B6H6", "space_group": "Fm-3m", "property": "infrared spectrum", "method": {"name": "r²SCAN, from the harmonic vibrations at Γ and the Born charges", "program": "dft", "known_error": "In our tests of r²SCAN on 200 measured infrared and Raman lines of 41 crystals, half of the frequencies were within 1.6% and nine in ten within 7%, soft ones worst, but no intensity was compared with a measurement."}, "notes": ["Only a few kinds of bond are examined in naming a mode's motion, so it may also stretch others.", "The lines are at their harmonic, transverse frequencies. Stability away from Γ wasn't calculated. Intensities are areas, averaged over directions and for a mole of the formula as it's written. A relative one has the largest as 100, and is null where symmetry forbids the line. Only the main shares of the kinetic energy are given.", "Harmonic stretches of bonds to H lie several per cent above the real ones.", "The remaining notes are on the crystal's structure and ground state.", "The gap in r²SCAN is typically 20 to 30% too narrow, by our tests."], "structure": {"cell": {"a": 8.782}, "sites": [["K", "8c", 0.25, 0.25, 0.25], ["B", "24e", 0.1387, 0, 0], ["H", "24e", 0.2755, 0, 0]], "relaxed_in": "r²SCAN", "starting_structure": "a measured one from the Crystallography Open Database"}, "values": {"infrared_active_lines": 4, "strongest_line_cm-1": 2548, "its_intensity_km_per_mol": 1372, "total_intensity_km_per_mol": 1804, "highest_polar_longitudinal_frequency_cm-1": 2558, "lines": [{"frequency_cm-1": 92, "symmetry": "T1g", "relative_intensity": null, "raman_active": false, "kinetic_energy": "B 73%, H 27%", "motion": "turns B₆H₆ groups"}, {"frequency_cm-1": 109, "symmetry": "T2g", "relative_intensity": null, "raman_active": true, "kinetic_energy": "K 100%"}, {"frequency_cm-1": 136, "symmetry": "T1u", "relative_intensity": 31, "raman_active": false, "kinetic_energy": "B 48%, K 48%"}, {"frequency_cm-1": 497, "symmetry": "T2u", "relative_intensity": null, "raman_active": false, "kinetic_energy": "B 88%", "motion": "stretches B–B antisymmetrically"}, {"frequency_cm-1": 707, "symmetry": "T2g", "relative_intensity": null, "raman_active": true, "kinetic_energy": "H 99%", "motion": "bends B₆H₆ groups"}, {"frequency_cm-1": 747, "symmetry": "T1u", "relative_intensity": 0, "raman_active": false, "kinetic_energy": "H 69%, B 31%", "motion": "bends B₆H₆ groups"}, {"frequency_cm-1": 802, "symmetry": "T2g", "relative_intensity": null, "raman_active": true, "kinetic_energy": "B 99%", "motion": "stretches B–B antisymmetrically"}, {"frequency_cm-1": 837, "symmetry": "Eg", "relative_intensity": null, "raman_active": true, "kinetic_energy": "B 92%", "motion": "stretches B–B"}, {"frequency_cm-1": 881, "symmetry": "T2u", "relative_intensity": null, "raman_active": false, "kinetic_energy": "H 88%", "motion": "bends B₆H₆ groups"}, {"frequency_cm-1": 887, "symmetry": "T1g", "relative_intensity": null, "raman_active": false, "kinetic_energy": "H 73%, B 27%", "motion": "bends B₆H₆ groups"}, {"frequency_cm-1": 1003, "symmetry": "A1g", "relative_intensity": null, "raman_active": true, "kinetic_energy": "B 89%", "motion": "stretches B–B symmetrically"}, {"frequency_cm-1": 1082, "symmetry": "T1u", "relative_intensity": 0, "raman_active": false, "kinetic_energy": "B 68%, H 32%", "motion": "stretches B–B"}, {"frequency_cm-1": 2533, "symmetry": "Eg", "relative_intensity": null, "raman_active": true, "kinetic_energy": "H 92%", "motion": "stretches B–H"}, {"frequency_cm-1": 2548, "symmetry": "T1u", "relative_intensity": 100, "raman_active": false, "kinetic_energy": "H 90%", "motion": "stretches B–H"}, {"frequency_cm-1": 2581, "symmetry": "A1g", "relative_intensity": null, "raman_active": true, "kinetic_energy": "H 89%", "motion": "stretches B–H"}]}, "ground_state": {"method": "r²SCAN", "program": "dft", "energy_above_hull_meV_per_atom": 33, "magnetic_order": "none"}, "notes_on_the_results": {"notes": ["By symmetry, the optical modes are 2A1g + 2Eg + 3T2g, seen in Raman spectra alone; 4T1u, seen in infrared spectra alone; and 2T1g + 2T2u, seen in neither.", "The Born charges, as means over directions and each element's atoms, are 1.17 for K, −0.19 for B and −0.20 for H. A flat surface's strongest phonon polariton, at which the permittivity is −1, lies at 2555 cm⁻¹."]}, "run_times": {"this_property": ["r²SCAN DFPT Γ-point phonons, permittivity and Born charges with their ground state (14 atoms, 4×4×4 k-mesh, further k-points of its own for the field's response): 17 s on 16 vCPUs (Intel Xeon)."]}}